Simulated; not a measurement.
{"formula": "HgNb2Te4", "space_group": "P3m1", "property": "relaxed structure and formation energy", "method": {"name": "r²SCAN+rVV10", "program": "our DFT code", "known_error": "On layered crystals in our tests, it missed measured formation enthalpies by 0.08 eV per atom and volumes by 1.9% on average. Its competing phases and elements may have used any of our builds. Put on one zero, their energies agreed within 0.13 meV per atom in nine of ten, but about one magnetic run in fifty ended in another state."}, "notes": ["The values with spin–orbit coupling rest on a further run, with no atom moved and the spins started along c. All the others leave it out. In our tests on six compounds, our DFT code and VASP differed by 0.01 eV per atom on average in the coupling's effect on the formation energy.", "The hull is built from a list of measured and predicted phases of these elements, in the same method. Most of those were relaxed by a learned potential and then loosely by DFT, which in a few left the potential's cell as it was.", "In our tests the cohesive energies of 22 transition metals missed by 0.4 eV per atom on average, and a compound carries its elements' errors in proportion.", "The states at the Fermi level are averaged over about 0.1 eV.", "A label such as Nb1 counts that element's sites, in the structure's order.", "Our list of phases has no other structure of this formula, so none was compared.", "r²SCAN+rVV10 can give a metal moments that are too large, or that the real one lacks, and can choose the wrong order."], "caution": "Some of these results are doubtful; see the notes after them.", "structure": {"cell": {"a": 3.684, "c": 17.369}, "sites": [["Hg", "1a", 0, 0, 0], ["Nb", "1a", 0, 0, 0.283], ["Nb", "1b", "1/3", "2/3", 0.6889], ["Te", "1a", 0, 0, 0.5836], ["Te", "1a", 0, 0, 0.7946], ["Te", "1b", "1/3", "2/3", 0.1771], ["Te", "1b", "1/3", "2/3", 0.3883]], "relaxed_in": "r²SCAN+rVV10", "before_relaxation": {"source": "a calculated one, made by putting other elements into a structure from the Materials Project or the Crystallography Open Database and relaxing it with the learned potential PET-OMat", "space_group": "P3m1", "cell": {"a": 3.682, "c": 18.108}, "sites": [["Hg", "1a", 0, 0, 0], ["Nb", "1a", 0, 0, 0.289], ["Nb", "1b", "1/3", "2/3", 0.6849], ["Te", "1a", 0, 0, 0.5826], ["Te", "1a", 0, 0, 0.7876], ["Te", "1b", "1/3", "2/3", 0.186], ["Te", "1b", "1/3", "2/3", 0.3912]]}}, "values": {"formation_energy_eV_per_atom": -0.43, "energy_above_hull_meV_per_atom": 39, "cohesive_energy_eV_per_atom": 3.9, "band_gap_eV": 0.0, "states_at_fermi_level_per_eV_per_atom": 0.21, "unenhanced_sommerfeld_coefficient_mJ_per_K2_per_mol_of_atoms": 0.5, "density_g_per_cm3": 7.3, "volume_Å3_per_atom": 29.16, "magnetic_order": "antiferromagnetic", "kind_of_order_is_decided_in_this_method": false, "net_moment_μB_per_formula_unit": 0.0, "formation_energy_with_spin_orbit_eV_per_atom": -0.415, "band_gap_with_spin_orbit_eV": 0.0, "states_at_fermi_level_with_spin_orbit_per_eV_per_atom": 0.28, "dimensions_of_bonding": 2, "is_polar": true, "nearest_neighbours_Å": {"Nb–Te": 2.8, "Hg–Te": 3.57}, "neighbours": {"Hg": "4 Te (1 at 3.57 and 3 at 3.74 Å) and 6 Hg at 3.68 Å", "Nb1 and Nb2": "6 Te at 2.80 to 2.81 Å [NbTe₆ trigonal prism]", "Te1 and Te4": "3 Nb at 2.80 to 2.81 Å", "Te2": "3 Nb at 2.81 Å and 1 Hg at 3.57 Å", "Te3": "3 Nb at 2.81 Å and 3 Hg at 3.74 Å"}, "shortest_distances_of_other_pairs_Å": {"Nb–Nb": 3.68}, "lowest_mixture_of_other_formulas": [{"formula": "NbTe2", "space_group": "C2/m", "share_of_atoms": 0.857, "formation_energy_eV_per_atom": -0.547, "structure_is_from": "the Materials Project"}, {"formula": "Hg", "share_of_atoms": 0.143}], "energy_above_that_mixture_meV_per_atom": 39}, "notes_on_the_results": {"notes": ["DFT reaches this structure both by itself and after a learned potential has taken the relaxation's first steps. No distortion of lower symmetry was looked for, except any that an order of spins or orbitals brings, so the crystal may be unstable against one.", "Through its 4 Te, Hg shares a face with 1 Nb, and corners with 6 Hg (Hg–Te–Hg 59°) and 9 Nb. Through its 6 Te, Nb1 shares a face with 1 Hg, edges with 6 Nb, and corners with 6 Hg. Through its 6 Te, Nb2 shares edges with 6 Nb, and corners with 3 Hg.", "The strongest bonds, judged by their lengths, form layers, and the shortest contact between those is Te–Te at 4.00 Å.", "The formation energy is relative to solid Hg, bcc Nb and trigonal Te.", "The magnetic order is undecided, since the lowest states are too close to rank with confidence.", "It has no gap, as the valence and conduction bands overlap, by at least 0.37 eV.", "With spin–orbit coupling it has no gap, as the valence and conduction bands overlap by at least 0.46 eV. Without it there is none, as they overlap by at least 0.37 eV. The two overlaps come from different k-points, so a change in them needn't all be the coupling's."]}, "run_times": {"relaxation_and_ground_state": ["Our DFT code, r²SCAN+rVV10 single point, 7 runs (7 atoms): from 7 s (324 k-points, light settings) to 57 s (576 k-points, spin-polarised, light settings) on 4 vCPUs, summing to 2.4 min.", "Our DFT code, r²SCAN+rVV10 single point, 8 runs (spin-polarised, light settings): from 6 s (14 atoms, 144 k-points) to 47 s (28 atoms, 72 k-points) on 16 vCPUs (AMD EPYC), summing to 2.5 min.", "Our DFT code, r²SCAN+rVV10 single point (28 atoms, 144 k-points, spin-polarised, light settings): 5 s on one H100 GPU.", "Our DFT code, r²SCAN+rVV10 relaxation, 4 runs (spin-polarised): from 22 s (7 atoms, 225 k-points, 7 steps) to 47 s (7 atoms, 784 k-points, 4 steps) on 16 vCPUs, summing to 2.0 min.", "Our DFT code, r²SCAN+rVV10 relaxation, 2 runs (7 atoms, spin-polarised, 5 steps): 4 s (144 k-points) and 5 s (576 k-points) on one H100 GPU.", "Our DFT code, r²SCAN+rVV10 single point with band energies, 2 runs (14 atoms, 392 k-points, spin-polarised): 21 s (bands at 19 k-points) and 2.9 min (bands at 74 k-points) on 16 vCPUs.", "Our DFT code, r²SCAN+rVV10 single point with density of states (14 atoms, 64 k-points, 512-point k-mesh for the density of states, spin-polarised): 15 s on 16 vCPUs (AMD EPYC).", "Our DFT code, r²SCAN+rVV10+SOC single point with density of states (14 atoms, 64 k-points, 512-point k-mesh for the density of states): 3.0 min on 16 vCPUs (Intel Xeon).", "Our DFT code, r²SCAN+rVV10+SOC single point with band energies (14 atoms, 64 k-points, bands at 10 k-points): 17 s on 16 vCPUs (AMD EPYC).", "Together these used 3.2 vCPU-hours and 14 s of an H100."]}}